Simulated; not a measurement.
{"material": "amorphous SiO₂/largely crystalline HfO₂ with an oxide layer of 50% La and 50% Sc", "family": "dipole layers between amorphous silica and largely crystalline hafnia", "design": {"dopant": "La", "codopant": "Sc", "share": 50}, "added_cations_1e14_per_cm2": {"La": 3.63, "Sc": 3.63}, "method": "Learned potentials made this structure. NEP89 quenched the two films, and PET-MAD relaxed them, and then, with every mass set to 25 u, melted the middle of the stack at 5000 K, held it at 3200 K for 4.5 ps, cooled it to 1400 K in 9 ps and then to 100 K, and relaxed it. r²SCAN at 500 eV (PAW, Γ point, dipole correction) then relaxed it for up to 12 steps, towards 0.12 eV/Å. Atoms tagged 0 stayed where the potentials put them, and those tagged 2 moved as one body. The undoped stacks' and crystalline oxides' values were calculated beforehand in the DFT code, with the same PAW files. A threshold shift is the vacuum step of a blank, which is the same stack with a layer of HfO₂, less this stack's.", "check_against_measurements": "This method missed its check: for six elements, differences between mean shifts were 0.32 V off, where 0.25 was allowed and predicting no change gives 0.44. That supports a large change's direction, and not its size. The other quantities are unchecked. Measured with Sc alone, in other stacks: −0.05 V for a whole film of its oxide, with fixed charge taken out (Adachi et al., ECS Transactions 11(4), 157, 2007).", "limits": "There is no silicon channel, gate metal or fixed charge, and the layer was put at the interface by hand. The potentials have no explicit long-range electrostatics. PET-MAD's energies favour large dipoles more than r²SCAN's do, so it probably exaggerates differences between layers. The slab's free faces can set its gap. The melt's height is fixed by an assumed volume for each oxide, which the added thickness mostly repeats.", "note": "This is one small glass. Its step scatters from glass to glass by 0.6 to 1.2 V, depending on the layer, so only the mean of many is a prediction. A state's shares are as the DFT code divides it among the atoms, and another division would give other shares.", "zero_of_the_shifts": "The blank only adds HfO₂ to HfO₂, which should shift nothing, yet its vacuum step lies 0.26 ± 0.05 V from that of the stack with no layer, for an unknown cause. So the zero of these shifts is unsure by about that much, and those from the blank were mostly more negative than the measured ones.", "threshold_shift_of_all_cells_V": {"mean": -0.437, "standard_error": 0.065, "cells": 128, "mean_from_the_stack_with_no_layer": -0.172}, "r2SCAN": {"vacuum_step_hafnia_less_silica_eV": -2.121, "slab_gap_eV": 3.914, "highest_filled_state_shares": {"O": 0.95, "Si": 0.03, "Hf": 0.0, "Sc": 0.01, "La": 0.01}, "lowest_empty_state_shares": {"O": 0.41, "Si": 0.01, "Hf": 0.56, "Sc": 0.01, "La": 0.01}, "threshold_shift_V": 1.094, "largest_force_left_eV_per_angstrom": 0.073, "dopants": {"La": {"effective_coordination_number": 5.06, "oxygen_bond_angstrom": 2.4, "share_of_its_oxygens_on_Si": 0.53, "share_of_its_oxygens_on_Hf": 0.47}, "Sc": {"effective_coordination_number": 5.01, "oxygen_bond_angstrom": 2.082, "share_of_its_oxygens_on_Si": 0.27, "share_of_its_oxygens_on_Hf": 0.67}}, "Si_O_Si_bridges": 39, "oxygens_on_one_Si": 18, "O_O_bonds": 0}, "structure_from_the_learned_potentials": {"cell_angstrom": [10.5, 10.5, 29.0], "elements": "O Si O Si O O O O O O Si O Si O O O O Si O Si O O O Si O O Si O O O O Si Si Si O O Si O Si O O O O O O O Si Si Si O Si O Si Si O Si O O O O Si O Si Si O O O O O O Si O O Hf O O O O O O O Hf O O Hf O O Hf Hf Hf Hf O O O O O Hf O O O O O Hf O Hf Hf Hf O Hf O Hf Hf O O O Hf O Hf Hf O O O O Hf O O O O O O Hf O O Hf O O Hf O O Hf Hf O O O Sc O O O Sc O La La O La Sc O O O O Sc La O O O", "tags": "10001100010110110101101110011001111100011100111000100111100001000000010011211212221112221112221121211221212112211211211221221222211222112112221111111111111111111111", "positions_angstrom": [[1.214, 3.46, 10.024], [8.499, 0.38, 6.418], [6.005, 5.307, 8.01], [9.253, 5.872, 6.953], [7.538, 0.661, 12.003], [7.17, 3.736, 9.651], [2.183, 1.842, 8.198], [8.112, 10.235, 7.861], [0.698, 2.908, 6.278], [6.519, 8.983, 9.514], [9.8, 2.844, 7.125], [0.014, 5.821, 10.24], [1.0, 1.993, 9.345], [5.594, 0.103, 7.391], [3.944, 4.281, 12.737], [3.26, 0.384, 18.015], [1.512, 9.627, 7.867], [5.85, 8.533, 10.923], [10.091, 1.973, 8.462], [9.307, 6.855, 9.86], [4.646, 3.94, 10.086], [7.318, 10.379, 5.406], [6.378, 1.02, 9.683], [5.001, 3.753, 11.685], [5.334, 2.129, 11.911], [7.854, 5.862, 6.12], [1.434, 7.113, 6.103], [2.662, 8.431, 19.301], [2.617, 8.307, 9.861], [1.994, 0.681, 5.838], [9.397, 4.352, 7.491], [7.205, 8.171, 13.832], [4.548, 3.192, 17.519], [1.17, 4.858, 10.819], [6.401, 10.366, 18.061], [2.749, 7.341, 12.442], [5.011, 2.874, 6.203], [5.503, 6.865, 5.902], [4.252, 7.87, 5.91], [7.97, 6.125, 10.495], [6.372, 9.428, 14.51], [0.89, 0.848, 10.444], [9.069, 6.907, 8.216], [4.816, 9.271, 5.194], [6.594, 6.873, 14.74], [2.563, 5.685, 10.47], [7.722, 4.588, 10.932], [2.5, 8.381, 8.259], [2.096, 2.129, 6.594], [8.59, 2.023, 6.395], [3.126, 7.134, 10.884], [5.71, 4.23, 5.622], [5.738, 3.947, 8.886], [1.317, 9.289, 18.92], [8.878, 3.847, 11.728], [6.117, 0.844, 11.276], [1.143, 4.578, 12.451], [1.685, 7.072, 7.723], [0.053, 6.23, 5.985], [9.991, 10.393, 6.112], [1.025, 9.971, 6.337], [4.761, 7.352, 10.754], [6.66, 10.376, 8.573], [6.28, 5.552, 6.409], [3.852, 8.416, 7.377], [5.303, 1.534, 5.321], [3.381, 3.003, 6.169], [5.571, 2.79, 7.747], [1.128, 8.597, 5.508], [9.636, 3.495, 15.044], [5.718, 0.02, 5.768], [2.946, 6.941, 5.418], [1.268, 5.701, 20.146], [8.61, 9.371, 18.535], [6.498, 9.287, 21.986], [4.897, 4.639, 16.917], [5.031, 7.71, 19.616], [6.496, 4.04, 21.987], [8.266, 5.265, 20.167], [8.249, 3.714, 23.798], [8.248, 8.965, 23.799], [4.746, 5.154, 22.281], [8.428, 8.685, 16.764], [9.716, 0.575, 18.064], [1.276, 4.57, 16.968], [9.997, 9.288, 21.982], [1.255, 1.272, 23.746], [8.247, 10.403, 22.272], [9.858, 6.428, 19.646], [3.13, 6.42, 19.672], [5.3, 6.479, 16.262], [10.0, 1.313, 21.791], [4.749, 1.272, 23.745], [2.994, 4.041, 21.988], [6.659, 8.093, 12.272], [8.124, 2.6, 19.469], [4.748, 10.402, 22.273], [2.175, 9.142, 14.914], [1.245, 3.712, 23.806], [6.779, 6.365, 17.615], [10.003, 1.572, 13.103], [6.497, 6.564, 21.796], [2.997, 7.818, 23.377], [4.498, 8.303, 16.878], [2.996, 2.565, 23.373], [4.57, 9.341, 18.652], [9.998, 2.567, 23.374], [1.989, 4.066, 15.122], [6.155, 0.39, 16.024], [1.243, 8.965, 23.8], [1.247, 5.152, 22.28], [6.603, 1.422, 19.708], [4.21, 0.31, 15.183], [3.0, 1.318, 21.785], [8.075, 0.054, 20.164], [2.982, 1.73, 19.584], [4.743, 3.712, 23.801], [10.048, 1.97, 19.498], [2.405, 0.238, 16.094], [10.0, 4.037, 21.987], [8.24, 1.275, 23.743], [1.324, 0.111, 19.902], [1.253, 6.524, 23.749], [1.246, 10.404, 22.272], [5.374, 2.124, 16.636], [3.002, 6.568, 21.793], [2.996, 9.292, 21.991], [9.997, 6.564, 21.796], [8.249, 6.524, 23.751], [0.012, 3.051, 17.749], [6.578, 6.326, 19.606], [6.495, 1.314, 21.787], [4.748, 8.961, 23.799], [6.498, 7.816, 23.378], [7.826, 1.29, 15.583], [8.097, 7.717, 19.58], [9.998, 7.82, 23.375], [10.449, 8.448, 19.209], [1.356, 2.694, 19.994], [6.495, 2.566, 23.371], [8.249, 5.154, 22.278], [4.747, 6.521, 23.755], [1.38, 9.311, 17.289], [4.742, 5.277, 20.114], [2.624, 5.407, 13.68], [1.008, 1.445, 15.468], [3.657, 6.694, 14.973], [9.529, 8.31, 10.465], [9.707, 1.854, 16.323], [8.778, 8.096, 13.927], [7.994, 2.599, 13.422], [8.99, 6.713, 15.894], [2.584, 6.024, 17.736], [4.062, 8.894, 13.731], [0.666, 2.986, 13.886], [5.164, 9.977, 11.484], [6.434, 4.495, 12.007], [4.726, 0.228, 20.172], [10.151, 5.726, 17.836], [2.202, 7.545, 16.241], [9.842, 10.234, 11.602], [4.939, 2.649, 19.09], [0.863, 6.309, 15.637], [2.906, 3.082, 17.738]]}, "structure_after_r2SCAN": {"cell_angstrom": [10.5, 10.5, 29.0], "elements": "O Si O Si O O O O O O Si O Si O O O O Si O Si O O O Si O O Si O O O O Si Si Si O O Si O Si O O O O O O O Si Si Si O Si O Si Si O Si O O O O Si O Si Si O O O O O O Si O O Hf O O O O O O O Hf O O Hf O O Hf Hf Hf Hf O O O O O Hf O O O O O Hf O Hf Hf Hf O Hf O Hf Hf O O O Hf O Hf Hf O O O O Hf O O O O O O Hf O O Hf O O Hf O O Hf Hf O O O Sc O O O Sc O La La O La Sc O O O O Sc La O O O", "tags": "10001100010110110101101110011001111100011100111000100111100001000000010011211212221112221112221121211221212112211211211221221222211222112112221111111111111111111111", "positions_angstrom": [[1.218, 3.504, 9.967], [8.499, 0.38, 6.418], [6.005, 5.307, 8.01], [9.253, 5.872, 6.953], [7.615, 0.685, 12.003], [7.19, 3.75, 9.621], [2.183, 1.842, 8.198], [8.112, 10.235, 7.861], [0.698, 2.908, 6.278], [6.51, 8.944, 9.395], [9.8, 2.844, 7.125], [0.088, 5.919, 10.195], [1.001, 2.006, 9.339], [5.594, 0.103, 7.391], [4.023, 4.325, 12.721], [3.59, 0.565, 17.699], [1.512, 9.627, 7.867], [5.923, 8.536, 10.823], [10.091, 1.973, 8.462], [9.344, 6.906, 9.832], [4.677, 3.934, 10.102], [7.318, 10.379, 5.406], [6.446, 1.033, 9.672], [5.075, 3.772, 11.688], [5.432, 2.149, 11.919], [7.854, 5.862, 6.12], [1.434, 7.113, 6.103], [2.997, 8.614, 19.024], [2.671, 8.345, 9.851], [1.994, 0.681, 5.838], [9.397, 4.352, 7.491], [7.474, 8.266, 13.601], [4.894, 3.352, 17.195], [1.231, 4.92, 10.717], [6.765, 10.488, 17.774], [2.759, 7.365, 12.372], [5.011, 2.874, 6.203], [5.503, 6.865, 5.902], [4.252, 7.87, 5.91], [8.023, 6.16, 10.48], [6.626, 9.461, 14.333], [0.933, 0.896, 10.477], [9.069, 6.907, 8.216], [4.816, 9.271, 5.194], [6.991, 6.919, 14.487], [2.641, 5.713, 10.352], [7.785, 4.614, 10.864], [2.5, 8.381, 8.259], [2.096, 2.129, 6.594], [8.59, 2.023, 6.395], [3.171, 7.147, 10.833], [5.71, 4.23, 5.622], [5.738, 3.947, 8.886], [1.647, 9.461, 18.636], [8.982, 3.895, 11.618], [6.21, 0.876, 11.26], [1.242, 4.694, 12.35], [1.685, 7.072, 7.723], [0.053, 6.23, 5.985], [9.991, 10.393, 6.112], [1.025, 9.971, 6.337], [4.808, 7.374, 10.789], [6.66, 10.376, 8.573], [6.28, 5.552, 6.409], [3.852, 8.416, 7.377], [5.303, 1.534, 5.321], [3.381, 3.003, 6.169], [5.571, 2.79, 7.747], [1.128, 8.597, 5.508], [9.788, 3.685, 14.84], [5.718, 0.02, 5.768], [2.946, 6.941, 5.418], [1.625, 5.896, 19.833], [8.919, 9.52, 18.175], [6.868, 9.508, 21.662], [5.248, 4.784, 16.569], [5.368, 7.884, 19.313], [6.866, 4.261, 21.664], [8.637, 5.467, 19.849], [8.618, 3.935, 23.474], [8.618, 9.187, 23.475], [5.116, 5.376, 21.957], [8.894, 8.682, 16.466], [10.07, 0.695, 17.734], [1.62, 4.652, 16.764], [10.367, 9.51, 21.659], [1.624, 1.493, 23.422], [8.616, 10.624, 21.949], [10.218, 6.635, 19.323], [3.499, 6.61, 19.359], [5.649, 6.641, 15.981], [10.37, 1.535, 21.468], [5.118, 1.493, 23.421], [3.364, 4.262, 21.664], [6.829, 8.142, 12.102], [8.476, 2.782, 19.105], [5.118, 10.623, 21.95], [2.412, 9.27, 14.654], [1.615, 3.933, 23.482], [7.116, 6.506, 17.33], [10.077, 1.64, 13.099], [6.867, 6.786, 21.472], [3.366, 8.039, 23.054], [4.878, 8.506, 16.59], [3.366, 2.786, 23.049], [4.887, 9.514, 18.368], [10.367, 2.789, 23.05], [2.17, 4.095, 14.956], [6.379, 0.468, 15.758], [1.612, 9.186, 23.476], [1.617, 5.374, 21.957], [6.976, 1.599, 19.384], [4.466, 0.416, 14.86], [3.369, 1.539, 21.462], [8.494, 0.278, 19.846], [3.325, 1.918, 19.267], [5.113, 3.933, 23.478], [10.378, 2.082, 19.193], [2.683, 0.381, 15.79], [10.37, 4.258, 21.663], [8.61, 1.496, 23.419], [1.667, 0.294, 19.596], [1.623, 6.746, 23.426], [1.616, 10.626, 21.949], [5.626, 2.254, 16.278], [3.372, 6.789, 21.47], [3.365, 9.514, 21.667], [10.366, 6.785, 21.472], [8.619, 6.745, 23.428], [0.331, 3.172, 17.459], [6.939, 6.506, 19.297], [6.865, 1.536, 21.463], [5.118, 9.183, 23.475], [6.868, 8.037, 23.054], [8.074, 1.335, 15.398], [8.432, 7.914, 19.278], [10.367, 8.041, 23.051], [10.781, 8.639, 18.934], [1.684, 2.851, 19.675], [6.865, 2.788, 23.047], [8.619, 5.375, 21.954], [5.117, 6.743, 23.432], [1.719, 9.461, 17.017], [5.105, 5.457, 19.797], [2.711, 5.557, 13.606], [1.27, 1.568, 15.197], [3.976, 6.842, 14.756], [9.541, 8.372, 10.407], [9.963, 1.965, 16.032], [9.056, 8.317, 13.587], [8.078, 2.709, 13.328], [9.386, 6.725, 15.504], [2.955, 6.194, 17.448], [4.288, 8.952, 13.487], [0.797, 3.093, 13.649], [5.26, 9.997, 11.398], [6.522, 4.511, 11.975], [5.086, 0.426, 19.855], [10.528, 5.919, 17.516], [2.513, 7.689, 16.002], [9.922, 10.198, 11.685], [5.324, 2.817, 18.747], [1.262, 6.423, 15.26], [3.258, 3.288, 17.493]]}, "run_times": ["melt and quench of 2 cells with the learned potential PET-MAD, 64 runs (164 atoms): 2,180 to 5,998 s each on 4 vCPUs (AMD EPYC, Intel Xeon).", "r²SCAN relaxation, 128 runs (164 atoms): 141 to 934 s each on 16 vCPUs (AMD EPYC, Intel Xeon).", "HSE06 single point, 4 runs (164 atoms): 595 to 769 s each on 16 vCPUs (AMD EPYC, Intel Xeon)."]}